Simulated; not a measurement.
{"formula": "GeO", "space_group": "Imm2", "property": "orbital make-up of the electronic states", "method": {"name": "r²SCAN+rVV10, with Löwdin's projections of the states", "program": "our DFT code", "known_error": "In our tests on 61 crystals, our DFT code and VASP agreed within 0.05 eV on a centre and 1 point on a share nine times in ten, but another choice of orbitals often changes a share by 10 to 60% of itself, and typically moves a centre by 0.1 eV, or by 0.3 for an early metal's d and 0.7 for a metal's p."}, "notes": ["Our DFT code projects the states on free atoms' orbitals, made orthogonal by Löwdin's method, and our own script averages over energy, so counts and shares are approximate.", "A shell's centre is the mean energy of the middle 80% of its filled states, over all its element's atoms, and its marks are the means around their 10% and 90% points. Its count includes its share of the bonds, so a formally empty shell has one too.", "What a shell has below the lowest energy that is counted, as in the 2s bands of N, O and F, is left out, so its count can be short.", "Energies are from the valence-band top, and states are counted down to −12 eV, or −17 for Ge 4s. A shell may have gaps between its marks, so its centre is a mean and needn't be a level. Weight in a distant band can pull a mark far out, and the centre too.", "The shares of the highest filled and the lowest empty state are means over any states that are degenerate with them. Those within 0.3 eV can differ, since a flatter band nearby can outweigh that state.", "The rest of the states lies in shells that aren't named, such as most elements' outer s, or in no orbital, as between the atoms.", "The remaining notes are on the crystal's structure and ground state.", "The gap in r²SCAN+rVV10 is typically 20 to 30% too narrow, by our tests."], "caution": "The crystal's structure or ground state is in some doubt; see the notes after the results.", "structure": {"cell": {"a": 2.956, "b": 12.973, "c": 4.137}, "sites": [["Ge", "4d", 0, 0.1606, 0], ["O", "4d", 0, 0.2887, 0.244]], "relaxed_in": "r²SCAN+rVV10", "starting_structure": "a calculated one from the Alexandria database"}, "values": {"filled_shells": {"Ge 4s": {"electrons_per_atom": 1.5, "centre_eV": -5.11, "lower_mark_eV": -9.2, "upper_mark_eV": -0.5}, "Ge 4p": {"electrons_per_atom": 1.4, "centre_eV": -3.15, "lower_mark_eV": -6.8, "upper_mark_eV": -0.5}, "O 2p": {"electrons_per_atom": 4.9, "centre_eV": -4.53, "lower_mark_eV": -8.6, "upper_mark_eV": -1.6}}, "shares_within_0.3_eV_of_the_valence_band_top_percent": {"Ge 4s": 35, "O 2p": 33, "Ge 4p": 30, "the rest": 1}, "shares_within_0.3_eV_of_the_conduction_band_bottom_percent": {"Ge 4p": 72, "O 2p": 10, "Ge 4s": 1, "the rest": 17}, "shares_of_the_highest_filled_state_percent": {"O 2p": 37, "Ge 4p": 33, "Ge 4s": 29, "the rest": 1}, "shares_of_the_lowest_empty_state_percent": {"Ge 4p": 73, "O 2p": 10, "the rest": 17}}, "ground_state": {"method": "r²SCAN+rVV10", "program": "our DFT code", "energy_above_hull_meV_per_atom": 265, "magnetic_order": "none"}, "notes_on_the_results": {"notes": ["The remaining notes are on the crystal's structure and ground state.", "Another structure of this formula, one built by analogy with a form of PbO, in space group Pca2_1, lies 95 meV per atom below the crystal."]}, "run_times": {"this_property": ["Our DFT code, r²SCAN+rVV10 single point with density of states (4 atoms, 9×9×9 k-mesh, 19×19×19 k-mesh for the density of states): 20 s on 16 vCPUs (AMD EPYC)."]}}